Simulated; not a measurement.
{"formula": "Mn2NiSi", "space_group": "F-43m", "property": "orbital make-up of the electronic states", "method": {"name": "r²SCAN, with Löwdin's projections of the states", "program": "our DFT code", "known_error": "In our tests on 61 crystals, our DFT code and VASP agreed within 0.05 eV on a centre and 1 point on a share nine times in ten, but another choice of orbitals often changes a share by 10 to 60% of itself, and typically moves a centre by 0.1 eV, or by 0.3 for an early metal's d and 0.7 for a metal's p."}, "notes": ["Our DFT code projects the states on free atoms' orbitals, made orthogonal by Löwdin's method, and our own script averages over energy, so counts and shares are approximate.", "A shell's centre is the mean energy of the middle 80% of its filled states, over all its element's atoms, and its marks are the means around their 10% and 90% points. Its count includes its share of the bonds, so a formally empty shell has one too.", "Energies are from the Fermi level, and states are counted down to −12 eV, or −17 for Si 3p. A shell may have gaps between its marks, so its centre is a mean and needn't be a level. Weight in a distant band can pull a mark far out, and the centre too.", "Densities of states are of both spins, and are converged to about 5%, except beside narrow peaks and in dips. Those at the Fermi level are averaged over about 0.1 eV, so beside a steep edge they take in its tail.", "The rest of the states lies in shells that aren't named, such as most elements' outer s, or in no orbital, as between the atoms. Most metals' empty p shells aren't projected on, so their neighbours' counts and shares take in part of that weight.", "The remaining notes are on the crystal's structure and ground state.", "r²SCAN can give a metal moments that are too large, or that the real one lacks, and can choose the wrong order.", "r²SCAN's large moments on Mn made several metals' volumes over 5% too large in our tests."], "caution": "The crystal's structure or ground state is in some doubt; see the notes after the results.", "structure": {"cell": {"a": 5.769}, "sites": [["Mn", "4a", 0, 0, 0], ["Mn", "4c", 0.25, 0.25, 0.25], ["Ni", "4b", 0.5, 0.5, 0.5], ["Si", "4d", 0.75, 0.75, 0.75]], "relaxed_in": "r²SCAN", "starting_structure": "a calculated one from the Materials Project"}, "values": {"filled_shells": {"Mn 3d": {"electrons_per_atom": 5.8, "centre_eV": -3.16, "lower_mark_eV": -5.2, "upper_mark_eV": -1.0}, "Ni 3d": {"electrons_per_atom": 8.9, "centre_eV": -2.37, "lower_mark_eV": -4.3, "upper_mark_eV": -1.0}, "Si 3p": {"electrons_per_atom": 3.4, "centre_eV": -4.59, "lower_mark_eV": -6.8, "upper_mark_eV": -1.2}}, "states_at_the_fermi_level_per_eV_per_atom": 0.61, "mean_states_per_eV_per_atom_in_ranges_from_the_fermi_level": {"−1.5 to 0 eV": 0.68, "−0.3 to 0 eV": 0.52, "0 to 0.3 eV": 0.6, "0 to 1.5 eV": 0.71}, "shares_at_the_fermi_level_percent": {"Mn 3d": 57, "Ni 3d": 22, "Si 3p": 13, "the rest": 9}, "states_at_the_fermi_level_per_eV_per_atom_of_its_element": {"Mn 3d": 0.7, "Ni 3d": 0.53, "Si 3p": 0.31}}, "ground_state": {"method": "r²SCAN", "program": "our DFT code", "energy_above_hull_meV_per_atom": 124, "magnetic_order": "ferrimagnetic"}, "notes_on_the_results": {"notes": ["Within 1.5 eV of the Fermi level the density of states, per eV and atom and averaged over about 0.1 eV, is highest (1.01) at the upper end of that range. Within 1.5 eV of the Fermi level it is lowest (0.50) at −0.15 eV.", "The remaining notes are on the crystal's structure and ground state.", "Learned potentials relaxed some other structures of this formula and put them higher, and DFT didn't calculate them, so one may still be lower."]}, "run_times": {"this_property": ["Our DFT code, r²SCAN single point with density of states (4 atoms, 11×11×11 k-mesh, 20×20×20 k-mesh for the density of states, spin-polarised): 57 s on 4 vCPUs (Intel Xeon)."]}}